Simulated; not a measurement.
{"formula": "PtVS4", "space_group": "P1", "property": "magnetic ground state among collinear orders", "method": {"name": "r²SCAN+rVV10", "program": "dft", "known_error": "On insulators without a U in our tests, it told rightly whether a magnet has a net moment or is an antiferromagnet in 124 of 135, missed measured ordered moments by 0.4 μB on average, and gave an order to 9 of 22 that really have none. Its competing phases and elements may have used any of our builds. Put on one zero, their energies agreed within 0.13 meV per atom in nine of ten, but about one magnetic run in fifty ended in another state."}, "notes": ["The moments are spins alone, and a site's is that within a sphere whose radius is about 0.4 of its atom's shortest bond.", "A label such as S1 counts that element's sites, in the structure's order.", "The values with spin–orbit coupling rest on a further run, with no atom moved and the spins started along c. All the others leave it out.", "Without a U, the gap in r²SCAN+rVV10 of a compound with moments on an open d shell can be several times too narrow."], "caution": "Some of these results are doubtful; see the notes after them.", "values": {"magnetic_order": "antiferromagnetic", "kind_of_order_is_decided_in_this_method": false, "net_moment_μB_per_formula_unit": 0.0, "site_moments_μB": {"V": [0.96, -0.96], "S1": [0.08, -0.08], "S2": [0.05, -0.05], "S3": [0.04, -0.04], "S4": [0.06, -0.06]}, "with_spin_orbit": {"sizes_of_spin_moments_μB": {"V": 0.97}}, "without_it_on_the_same_k_points": {"sizes_of_spin_moments_μB": {"V": 0.96}}, "list_of_orders": [{"order": "parallel spins", "energy_meV_per_magnetic_atom": 0}, {"order": "the ground state's order (spins opposed in none of the V–V pairs at 3.42 Å, all at 5.81 Å and all at 6.09 Å)", "energy_meV_per_magnetic_atom": 0.0}, {"order": "spins opposed in none of the V–V pairs at 3.42 Å, all at 5.81 Å and none at 6.09 Å", "energy_meV_per_magnetic_atom": 0.3}, {"order": "spins opposed in none of the V–V pairs at 3.42 Å, none at 5.81 Å and all at 6.09 Å", "energy_meV_per_magnetic_atom": 1.8}, {"order": "spins opposed in all of the V–V pairs at 3.42 Å, none at 5.81 Å and none at 6.09 Å", "energy_meV_per_magnetic_atom": 5.2}]}, "structure": {"cell": {"a": 3.425, "b": 5.812, "c": 6.084, "alpha": 99.03, "beta": 105.39, "gamma": 92.63}, "sites": [["Pt", "1a", 0, 0, 0], ["V", "1a", 0.4147, 0.4601, 0.0148], ["S", "1a", 0.0854, 0.37, 0.2649], ["S", "1a", 0.3919, 0.1149, 0.7592], ["S", "1a", 0.5953, 0.8617, 0.2221], ["S", "1a", 0.8592, 0.6146, 0.787]], "relaxed_in": "r²SCAN+rVV10", "starting_structure": "a calculated one from the Alexandria database"}, "ground_state": {"method": "r²SCAN+rVV10", "program": "dft", "energy_above_hull_meV_per_atom": 73}, "notes_on_the_results": {"notes": ["By their coarse meshes of k-points, the list's energies can be several meV off.", "The magnetic order is undecided, since the lowest states are too close to rank with confidence. One of them has a net moment of 1.0 μB per formula unit, and the values are for another. Spins are parallel out to 3.43 Å, and opposed in all of the V–V pairs at 5.81 Å and in all at 6.08 Å. The spins form alternating (0 1 −1) layers, 4.5 Å apart.", "This is the lowest state found from 16 collinear starts. The list's distances and energies, per V, are from rougher runs with fewer k-points, on the structure relaxed from parallel spins. With the two compared states relaxed and with the full k-points, this state lies 0.5 meV per V below parallel spins. The gap depends on the order: in r²SCAN+rVV10 and on the same k-points, another state, with a net moment of 1.0 μB per formula unit, has a gap that is 0.19 eV narrower. The list leaves out further states, from +2.2 up."]}}